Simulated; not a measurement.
{"formula": "Bi6Zn2Ru8O27", "space_group": "C2", "property": "band gap", "method": {"name": "HSE06, without phonons or spin–orbit coupling", "program": "dft", "known_error": "In our one test on a magnet of a 4d or 5d metal HSE06's gap was about 2 eV wider than the measured one, and in 44 magnetic insulators of 3d metals it missed by 0.7 eV on average."}, "notes": ["The least direct gap is taken within one spin.", "Spin–orbit coupling, which is left out, may narrow or close this gap.", "In our tests on 266 insulators with bismuth, it took 0.45 eV off the gap in the median, and up to 1.7.", "HSE06 with spin–orbit coupling isn't set up here for magnets.", "Coordinates of k are in the reciprocal axes of the conventional cell.", "The remaining notes are on the crystal's structure and ground state.", "Without a U, r²SCAN can turn an insulating oxide or halide with moments into a metal.", "The magnetic orders were compared without spin–orbit coupling, which is strong on Ru, and can change which is lowest.", "r²SCAN can give a metal moments that are too large, or that the real one lacks, and can choose the wrong order."], "caution": "Some of these results are doubtful; see the notes after them.", "structure": {"cell": {"a": 10.271, "b": 10.166, "c": 10.261, "beta": 90.21}, "sites": [["Bi", "4c", 0.1292, 0.0015, 0.8751], ["Bi", "4c", 0.1441, 0.5, 0.3993], ["Bi", "4c", 0.1297, 0.2455, 0.1409], ["Zn", "4c", 0.0823, 0.7747, 0.6513], ["Ru", "4c", 0.1241, 0.502, 0.8723], ["Ru", "4c", 0.1214, 0.2481, 0.6299], ["Ru", "4c", 0.1258, 0.7482, 0.1228], ["Ru", "4c", 0.1258, -0.0055, 0.3715], ["O", "2a", 0, 0.1281, 0], ["O", "2a", 0, 0.4407, 0], ["O", "2a", 0, 0.8267, 0], ["O", "2b", 0, 0.3194, 0.5], ["O", "2b", 0, 0.8765, 0.5], ["O", "4c", 0.0006, 0.1206, 0.711], ["O", "4c", -0.0125, 0.6392, 0.2123], ["O", "4c", 0.045, 0.3707, 0.7529], ["O", "4c", 0.0508, 0.8792, 0.2426], ["O", "4c", 0.1884, 0.1088, 0.514], ["O", "4c", 0.2053, 0.6242, 0.9976], ["O", "4c", 0.241, 0.0795, 0.2494], ["O", "4c", 0.2372, 0.3815, 0.5571], ["O", "4c", 0.2402, 0.8699, 0.7135], ["O", "4c", 0.2494, 0.662, 0.248], ["O", "4c", 0.2471, 0.3722, 0.9472]], "relaxed_in": "r²SCAN", "starting_structure": "a calculated one from the Materials Project"}, "values": {"band_gap_eV": 1.01, "gap_type": "between opposite spins", "valence_top_at": "zone-boundary point k = (0, 0, 0.5)", "conduction_bottom_at": "Γ", "least_direct_gap_eV": 1.1, "least_direct_gap_at": "Γ", "band_gap_with_spin_orbit_eV": null}, "ground_state": {"method": "r²SCAN", "program": "dft", "energy_above_hull_meV_per_atom": 44, "band_gap_eV": 0.0, "band_gap_with_spin_orbit_eV": 0.0, "magnetic_order": "ferrimagnetic"}, "notes_on_the_results": {"notes": ["The valence top is in the spin of the positive moments, and the conduction bottom in the other.", "HSE06 can hold up moments and open a false gap in a compound of a 4d or 5d metal that is really a metal, as many ruthenates and molybdates are.", "The structure was relaxed as a metal's, since r²SCAN leaves it no gap.", "The remaining notes are on the crystal's structure and ground state.", "Spin–orbit coupling takes the ground state's density of states at the Fermi level from 0.13 to 0.16 per eV per atom."]}, "run_times": {"this_property": ["HSE06 single point with band energies (43 atoms, 30 k-points, bands at 10 k-points, spin-polarised): 3.6 min on 32 vCPUs (AMD EPYC)."]}}